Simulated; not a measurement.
{"step": "cyclo[CH(SiH)CHCHCHCH]* → cyclo[CH(Si)CHCHCHCH]* + H*", "face": "TaSi₂(10-12)", "about": "Part of a network of reactions for the thermal atomic layer deposition of TaSi2 on itself. The slab was cut from the crystal at rev-vdW-DF2's lattice (a = 4.800, c = 6.586 Å), and is 7.6 Å thick, with its lowest 52% of atoms held and Si outermost. In rev-vdW-DF2 it had the lowest surface energy of 24 endings of 6 low-index faces that aren't polar, each in its smallest cell, at chemical potentials midway between those of the film's equilibria with its two neighbouring solids. In rev-vdW-DF2's tests of this slab with Cl, CO and an adatom, a finer k-mesh than the energies' moved an energy of adsorption by up to 0.009 eV (0.6%), a wider cell (where the site was the same) by 0.01 eV (0.7%), and more held layers by 0.06 eV (3.8%), where the percentages are of those energies' mean size.", "method": "Plane-wave PAW DFT in our DFT code. rev-vdW-DF2 made the structures and vibrations, from starts that learned potentials proposed, and r²SCAN+rVV10, optB88-vdW and RPBE are single points on those structures. optB88-vdW is close kin to rev-vdW-DF2, so their agreement shows little, and RPBE has no dispersion, so it binds large fragments too weakly. A star marks what is adsorbed. Each fragment is alone in its cell on a clean face, where a film that grows is crowded and rough. Energies are electronic, with no zero-point energy unless they say so. The slab is Ta27Si60, with its lowest 45 atoms held, in a cell of 1.53 nm² by 25 Å, with a dipole correction. Its k-mesh is 2×2 shifted for structures and 3×3 shifted for energies, which are extrapolated from a Gaussian smearing of 0.2 eV. Each energy had a search for lower electronic states. rev-vdW-DF2's also tested for a magnet, and the other methods have spin only where it found one. Wavenumbers are with the slab held still, so by the reduced mass the stretch of a bond to one of its atoms is too low, by up to about half where that atom is much the lighter. Reactants and products are each at their lowest found, and apart, from runs that aren't among those timed here. Atoms count as bonded within 1.22 times the sum of their covalent radii plus 0.1 Å, and hollows of different stacking aren't told apart.", "search": "The learned potential PET-MAD began 18 scans and 40 guesses with the bonds half made, and refined the lowest, which it also tried at 24 other places. Another learned potential climbed from 32 copies of the lowest tops. DFT tried 2 of the lowest paths, and a lower one may exist. Moves between sites and conformers are taken to be faster than the step. One calculator jumped between all these structures, which is the likely cause of any warning on its trajectory's energy.", "known_errors": ["Against 15 barriers of small molecules on Ru, Rh, Ir and NiAl, derived from measurements (three are those of functionals that match molecular beams, one of them RPBE), the mean absolute error was 0.41 eV (46% of the mean size) in rev-vdW-DF2, 0.50 (55%) in r²SCAN+rVV10, 0.35 (39%) in optB88-vdW and 0.16 (18%) in RPBE. On average rev-vdW-DF2 put the 7 from the gas 0.56 eV (77%) too low, the 5 splittings on the surface 0.29 eV (31%) too low and the 3 recombinations 0.28 eV (22%) too high. In rev-vdW-DF2, 29 differences between them of over 0.2 eV (0.87 on average) were 58% off, and 86% had the right sign. So rev-vdW-DF2 missed our pass mark (0.2 eV and 25%, with differences under 50% off and 85% right in sign). RPBE met it. Trends between faces are barely tested. No measured case had a halogen, a precursor or a large ligand, or was on Mo or a silicide.", "A random 162 steps were searched again on PET-MAD alone, about three times as hard and from another seed. In rev-vdW-DF2 its top was over 0.1 eV lower (about 14% of a typical barrier) in 24, and that much higher in 11. Only 10 of the lower ones were converged saddles that lead to the products, and those were at most 0.5 eV lower.", "As a test of the program alone, VASP made r²SCAN+rVV10 single points on the same structures for 1099 steps of smaller fragments without spin. Its barriers differed from our DFT code's by a mean 0.004 eV (0.6% of their mean size), and by at most 0.03."], "outcome": "The top is a saddle that was converged on DFT's forces, with a negative curvature along its mode. DFT relaxations from its two sides gave the structures before and after it. Those could stop at 0.05 eV/Å, so either may be a shelf and no true minimum.", "top_above_the_reactants_eV": {"rev-vdW-DF2": 0.03, "r²SCAN+rVV10": 0.03, "optB88-vdW": 0.04, "RPBE": 0.02, "range": "0.02 eV, of values near zero (0.01 eV without RPBE)"}, "reaction_energy_eV": {"rev-vdW-DF2": -0.21, "r²SCAN+rVV10": -0.27, "optB88-vdW": -0.21, "RPBE": -0.21, "range": "0.06 eV, 27% of their mean size (0.06 eV without RPBE)", "signs": "agree"}, "rates": {"about": "By transition-state theory, at kT/h over the highest in free energy of the top and the two sides, with no tunnelling, diffusion or count of equivalent paths. Where two fragments meet, a constant is per site, and is to be multiplied by both coverages. The adsorbate's atoms vibrate harmonically on a rigid slab, with imaginary modes and those under 50 cm⁻¹ raised to that, which understates the entropy of what is loosely bound.", "°C": [200, 300, 400], "forward": {"rev-vdW-DF2_zero_point_change_to_the_top_eV": -0.04, "rev-vdW-DF2_prefactor_over_the_top_at_300_°C_per_s": "8.5e+12", "log10_rate_constant_per_s": {"rev-vdW-DF2": [13.0, 13.0, 13.1], "r²SCAN+rVV10": [13.0, 13.0, 13.0], "optB88-vdW": [12.9, 12.9, 13.0], "RPBE": [13.0, 13.1, 13.1], "range": [0.1, 0.2, 0.1], "range_without_RPBE": [0.1, 0.1, 0.1]}}, "backward": {"rev-vdW-DF2_zero_point_change_to_the_top_eV": -0.03, "rev-vdW-DF2_prefactor_over_the_top_at_300_°C_per_s": "7.2e+12", "log10_rate_constant_per_s": {"rev-vdW-DF2": [10.6, 11.0, 11.3], "r²SCAN+rVV10": [9.9, 10.4, 10.8], "optB88-vdW": [10.5, 11.0, 11.3], "RPBE": [10.5, 11.0, 11.3], "range": [0.7, 0.6, 0.5], "range_without_RPBE": [0.7, 0.6, 0.5]}}}, "in_rev-vdW-DF2": {"apart": {"cyclo[CH(SiH)CHCHCHCH]*": "Si to 2 Si and 2 Ta; H to 1 Ta; C to 1 Si (×2)", "H*": "H to 1 Si and 1 Ta", "cyclo[CH(Si)CHCHCHCH]*": "Si to 3 Si and 2 Ta; C to 1 Si (×2)"}, "along_the_path": {"before": {"eV_against_the_top_on_the_structures_mesh": -0.02, "parting_Si1–H2_Å": 1.79, "bonded": "Si to 2 Si and 2 Ta; H to 1 Ta; C to 1 Si (×2)"}, "top": {"eV_against_the_top_on_the_structures_mesh": 0.0, "parting_Si1–H2_Å": 2.03, "bonded": "Si to 2 Si and 2 Ta; H to 1 Ta; C to 1 Si (×2)"}, "after": {"eV_against_the_top_on_the_structures_mesh": -0.11, "parting_Si1–H2_Å": 2.69, "bonded": "Si to 2 Si and 2 Ta; H to 1 Si and 1 Ta; C to 1 Si (×2)"}}, "at_the_top": {"bonds_to_the_slab_Å": {"Si1–Si(s)": [2.47, 2.48], "Si1–Ta(s)": [2.6, 2.68], "H2–Ta(s)": [1.86], "C5–Si(s)": [2.03], "C11–Si(s)": [2.04]}, "own_bonds_Å": {"Si1–C3": 1.93, "C3–C5": 1.56, "C5–C7": 1.48, "C7–C9": 1.36, "C3–C11": 1.56, "C9–C11": 1.48}, "bader_charge_e": -1.35, "bader_charges_e": {"Si1": 0.55, "C3": -0.59, "C5": -0.48, "C7": -0.05, "C9": -0.06, "C11": -0.47}, "work_function_eV": {"clean": 4.94, "with_it": 4.47}, "d_band_centre_of_the_bonded_atoms_when_clean_eV": 0.59, "largest_move_of_a_slab_atom_Å": 0.38, "wavenumbers_cm-1": "338i 123 141 220 224 250 285 313 353 452 582 659 672 732 755 768 852 894 908 964 994 1008 1016 1073 1089 1148 1219 1233 1325 1505 1606 2922 2951 2971 3079 3103", "structure_Å": "Si1 0.00 0.00 0.42; H2 0.72 -1.89 0.55; C3 -1.15 -0.59 1.85; H4 -0.65 -0.48 2.83; C5 -1.51 -2.09 1.63; H6 -0.87 -2.78 2.20; C7 -2.94 -2.17 1.97; H8 -3.48 -3.12 2.05; C9 -3.49 -0.94 2.17; H10 -4.54 -0.76 2.42; C11 -2.52 0.14 1.90; H12 -2.55 0.98 2.60; Ta(s) -1.65 -0.40 -1.65; Ta(s) 1.31 -1.59 -1.18; Si(s) -0.87 2.08 -0.60; Si(s) 2.16 0.94 -0.35; Si(s) -1.10 -2.66 -0.28; Si(s) -3.19 0.95 0.15"}}, "run_times": ["a search for a fragment's poses with the learned potential PET-MAD (99 atoms): 685 s on 16 vCPUs (AMD EPYC).", "a search for a step's saddles with the learned potential PET-MAD (99 atoms): 512 s on 16 vCPUs (AMD EPYC).", "rev-vdW-DF2 search for a saddle and its ends in our DFT code, with the learned potential PET-MAD choosing the steps (99 atoms): 601 s on 16 vCPUs (AMD EPYC).", "rev-vdW-DF2 relaxation of a slab in our DFT code (87 atoms): 36 s on 16 vCPUs (AMD EPYC).", "rev-vdW-DF2 single point on a slab in our DFT code, with a search for lower electronic states, 3 runs (87 to 99 atoms): 24 to 876 s each on 16 vCPUs (AMD EPYC).", "r²SCAN+rVV10 single point on a slab in our DFT code, with a search for lower electronic states, 2 runs (87 to 99 atoms): 135 to 229 s each on 16 vCPUs (AMD EPYC).", "optB88-vdW single point on a slab in our DFT code, with a search for lower electronic states, 2 runs (87 to 99 atoms): 43 to 107 s each on 16 vCPUs (AMD EPYC).", "RPBE single point on a slab in our DFT code, with a search for lower electronic states, 2 runs (87 to 99 atoms): 48 to 136 s each on 16 vCPUs (AMD EPYC, Intel Xeon).", "searches for saddles and their ends with a learned potential, and not DFT (99 atoms): 42 s on one shared H100.", "rev-vdW-DF2 force constants of an adsorbate by finite differences in our DFT code, 2 runs (99 atoms): 796 to 960 s each on 16 vCPUs (AMD EPYC)."]}